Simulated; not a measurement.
{"material": "amorphous C₅₄Si₂₂N₁₄O₁₀ at 2.592 g/cm³", "nominal_atomic_percent": {"C": 54.0, "N": 14.0, "O": 10.0, "Si": 22.0}, "how_its_cells_were_made": "Learned potentials (NEPs) cooled 6 melts of about 100 atoms (starting temperature 4600 to 5000 K) at 10 to 160 K/ps, at the stated density. Of several coolings of each, the amorphous one of lowest energy was annealed by the learned potential PET-MAD. The amorphous ones were 4 from NEP89. VASP, in r²SCAN+rVV10 without spin, then relaxed each glass's atoms at 0 K. Springs hindered gas molecules from forming while it was hot, and O from bonding to C or H. The density is an input. So fast a quench leaves far more dangling bonds than a real film has, and the composition may really crystallise or unmix.", "cell": "Number 3 of 4. One cell's values scatter about the glass's.", "atoms_in_the_cell": {"C": 54, "N": 14, "O": 10, "Si": 22}, "structure": {"method": "A learned potential's quench, last relaxed in r²SCAN+rVV10 by our DFT code.", "cubic_cell_side_angstrom": 10.13, "positions_angstrom": {"C": [[3.42, 9.28, 0.61], [7.37, 4.18, 6.26], [2.32, 7.27, 8.16], [5.45, 6.67, 1.37], [9.59, 6.42, 2.48], [5.45, 5.22, 1.39], [8.35, 6.77, 5.63], [6.62, 5.37, 6.62], [4.89, 3.07, 0.09], [3.42, 7.23, 7.17], [5.4, 1.18, 6.76], [0.01, 8.84, 2.19], [4.38, 1.14, 1.39], [8.86, 5.58, 4.89], [6.64, 0.62, 6.23], [1.0, 2.27, 3.3], [5.62, 2.47, 7.09], [8.68, 1.73, 5.27], [4.89, 6.86, 7.41], [4.88, 5.2, 9.14], [2.51, 7.53, 9.57], [8.48, 4.26, 5.35], [10.1, 10.09, 2.86], [5.09, 4.5, 0.23], [5.3, 6.57, 8.9], [4.75, 4.55, 7.98], [9.72, 5.62, 3.73], [5.1, 7.48, 0.01], [2.27, 9.45, 1.44], [3.72, 8.05, 0.02], [1.29, 7.9, 0.04], [4.47, 3.16, 7.77], [1.03, 0.94, 2.84], [1.17, 8.6, 1.29], [0.24, 7.85, 9.15], [0.08, 3.18, 3.98], [9.1, 3.02, 4.87], [9.09, 7.83, 2.38], [5.13, 5.37, 6.81], [5.1, 2.33, 1.23], [4.03, 0.41, 0.27], [0.41, 4.48, 3.56], [2.27, 0.47, 2.3], [3.48, 1.12, 2.49], [3.79, 1.12, 9.21], [5.77, 7.35, 2.58], [4.27, 2.45, 9.1], [7.57, 1.73, 6.12], [3.13, 7.66, 5.9], [6.9, 2.9, 6.6], [7.07, 6.66, 6.27], [9.92, 5.82, 1.27], [5.98, 7.7, 6.57], [0.95, 7.61, 7.79]], "N": [[3.32, 2.14, 5.26], [5.96, 4.57, 2.6], [3.49, 4.03, 3.3], [7.5, 9.6, 3.94], [5.15, 6.83, 3.77], [6.28, 9.79, 8.82], [0.15, 9.05, 5.37], [7.7, 7.52, 9.71], [2.53, 10.11, 6.71], [8.44, 5.31, 9.04], [4.48, 4.83, 5.58], [5.75, 2.02, 3.83], [8.62, 9.07, 7.51], [4.65, 9.7, 4.67]], "O": [[0.87, 0.22, 8.74], [2.01, 4.39, 6.62], [8.92, 0.41, 10.06], [9.77, 3.45, 7.66], [7.66, 2.59, 9.26], [6.9, 9.43, 1.34], [9.69, 3.11, 0.19], [1.87, 2.32, 7.89], [1.33, 4.58, 9.29], [7.76, 2.27, 1.83]], "Si": [[9.58, 9.54, 8.89], [6.51, 8.75, 10.04], [8.78, 3.7, 8.89], [9.43, 7.99, 6.43], [0.78, 4.35, 0.72], [8.43, 1.87, 0.4], [6.32, 2.85, 2.44], [6.86, 9.31, 7.37], [3.88, 0.61, 5.9], [4.76, 8.0, 5.05], [9.15, 6.69, 9.99], [1.22, 3.76, 7.88], [7.12, 6.3, 8.64], [3.97, 2.37, 3.71], [1.89, 3.8, 2.68], [7.35, 8.49, 2.62], [2.25, 0.79, 8.18], [4.77, 5.12, 3.87], [3.4, 3.57, 6.21], [6.18, 0.43, 4.47], [1.64, 8.76, 6.18], [9.15, 0.03, 4.4]]}}, "density": {"method": "It's an input.", "g_per_cm3": 2.59}, "pressure": {"method": "The static pressure at that density, in r²SCAN+rVV10 by our DFT code.", "known_error": "It was within 1.5 GPa of VASP's in 19 films. It depends on the quench, and isn't a prediction of a deposited film's stress.", "gpa": -0.1}, "thermal_conductivity": {"method": "Calculated by the harmonic theory of Allen and Feldman, in r²SCAN+rVV10 without spin, by our plane-wave PAW DFT code. That relaxed the cell's atoms again at its volume, to 0.003 eV/Å, and found its force constants by perturbation theory, at 500 eV and the k-point (¼, ¼, ¼). They were interpolated to 4×4×4 wavevectors. The long-ranged forces of the Born charges are left out in this cell, where the filled and empty levels at that k-point, which may be a defect's, lie within 0.5 eV, and the levels there are smeared by 0.05 eV. A mode's diffusivity sums its couplings to the others by the heat flux, and we gave that sum's delta function a Gaussian's standard deviation of 2.2 meV, which is four spacings of the lower half of the modes. The modes have Bose–Einstein statistics, and the structure is frozen at every temperature. Anharmonicity, the long free paths of sound waves, any electrons' heat and a film's interfaces are left out.", "known_error": "It failed its check, and can read far too low. For 17 films of silicon nitride, silicon and carbon at room temperature, it gave a median 0.7 of the measured value, and 0.4 to 1.0 for eight in ten. It told them apart no better than one constant does. Hydrogenated silicon came out at a third of the measured value, and a bulk diamond-like carbon at under a tenth. Three carbon films read 0.8 to 1.5 at room temperature, and 0.4 to 0.9 at 100 K.", "cautions": ["Some of these results are doubtful; see the notes after them."], "at_300_k_w_per_m_k": 1.22, "along_x_y_and_z_at_300_k_w_per_m_k": [1.2, 1.31, 1.16], "by_temperature_w_per_m_k": {"100 K": 0.409, "150 K": 0.682, "200 K": 0.908, "250 K": 1.09, "300 K": 1.22, "400 K": 1.41, "500 K": 1.53, "600 K": 1.6}, "notes_on_the_results": {"cautions": ["In this cell, halving or doubling the Gaussian changes the value at 100 K by 10%."]}}, "notes_on_the_results": {"remarks": ["2 of the 6 melts ended with crystallites or stacked layers, and are left out."]}, "run_times": ["r²SCAN+rVV10 relaxation, perturbation theory and Allen–Feldman sums in our DFT code (100 atoms): 452 s on 16 vCPUs (AMD EPYC)."]}